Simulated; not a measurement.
{"formula": "Ca2MgPoO6", "space_group": "P2_1/c", "property": "refractive index and optical absorption", "method": {"name": "r²SCAN by independent particles, moved to HSE06's gap, without excitons, local fields, phonons or spin–orbit coupling", "program": "dft", "known_error": "In our tests on 54 crystals with direct gaps over 1.2 eV, it missed the refractive index measured below the gap by 3% on average, while Abbe numbers were about a quarter too high, and absorption near the edge was often only half the measured."}, "notes": ["If p, d or f levels of Po form a band edge, spin–orbit coupling mixes them, which can brighten a weak or forbidden transition, though not one that parity forbids, and can shrink the spread between polarisations.", "The onsets share the error of HSE06's gap. In our tests on 150 semiconductors to which it gave 1 to 4 eV, HSE06 missed the measured gap by 0.3 eV on average, and was up to about 1 eV too narrow in ionic ones.", "The remaining notes are on the crystal's structure and ground state.", "Nearly all the compounds of Po from which the hull is built are copies of like elements' compounds, so a missing competing phase is likelier than usual."], "caution": "The crystal's structure or ground state is in some doubt; see the notes after the results.", "values": {"refractive_index_at_long_wavelengths": 1.99, "electronic_permittivity": 3.95, "refractive_index_at_589_nm": 2.06, "refractive_index_at_589_nm_by_polarisation": {"at 6° from c": 2.05, "along b": 2.05, "nearly perpendicular to the bc plane": 2.07}, "birefringence_at_long_wavelengths": 0.014, "birefringence_at_589_nm": 0.013, "abbe_number": 17, "onset_of_direct_absorption_at_1_per_μm_eV": 3.5, "onset_above_band_gap_eV": 0.21, "onset_of_direct_absorption_at_10_per_μm_eV": 3.71, "direct_absorption_at_589_nm_per_μm": 0, "efficiency_of_an_ideal_solar_cell_0.5_μm_thick_by_direct_absorption_percent": 1.2}, "structure": {"cell": {"a": 5.521, "b": 5.699, "c": 9.601, "beta": 124.64}, "sites": [["Ca", "4e", 0.2322, 0.0551, 0.7477], ["Mg", "2a", 0, 0, 0], ["Po", "2d", 0.5, 0, 0.5], ["O", "4e", 0.1506, 0.1986, 0.4485], ["O", "4e", 0.2482, 0.7066, 0.4429], ["O", "4e", 0.3575, 0.0396, 0.2534]], "relaxed_in": "r²SCAN", "starting_structure": "a guess, made by putting other elements into another crystal's structure, with its cell estimated from like compounds, by learned potentials and a fit to DFT's volumes"}, "ground_state": {"method": "r²SCAN", "program": "dft", "energy_above_hull_meV_per_atom": 0, "magnetic_order": "none"}, "notes_on_the_results": {"notes": ["Every transition is moved up by 0.99 eV, which makes the least direct gap 3.47 eV, as in HSE06. The band gap in HSE06 is 3.29 eV, and without phonons nothing is absorbed between the two.", "The transition across r²SCAN's least direct gap, at Γ, is forbidden or nearly so: its Kane energy 2|p|²/m is under 0.01 eV. The first transition at that point whose mean Kane energy is 1 eV or more lies 0.06 eV higher.", "Some polarisation reaches 1 per μm at 3.48 eV, and at 3.62 eV all of them do, a spread of 0.14 eV. The first polarisation lies perpendicular to the ab plane and the last at 5° from a, 87° apart.", "Up to 10 eV, the mean ε₂, smoothed by 0.1 eV, has peaks of 3.7 at 4.6 eV and 6.4 at 8.2 eV.", "The remaining notes are on the crystal's structure and ground state.", "Spin–orbit coupling narrows the gap in r²SCAN little, if at all. In our tests on such compounds of Pb, Bi or Po, that gap was typically 20 to 30% narrower than HSE06's, which may itself be too wide."]}, "run_times": {"this_property": ["HSE06 single point (20 atoms, 32 k-points): 32 s on 16 vCPUs (Intel Xeon).", "r²SCAN single point with independent-particle optics, 2 runs (20 atoms, 72 k-points): 50 s (1 k-point for the optics, 48 empty bands) and 14 min (76 empty bands, k·p interpolation between the k-points) on 4 vCPUs (Intel Xeon).", "Together these used 68 vCPU-minutes."]}}